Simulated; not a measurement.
{"formula": "LaVO4", "space_group": "P2_1/c", "property": "point defect", "of": {"defect": "La vacancy"}, "method": {"name": "r²SCAN supercell at one k-point, searched from several starting structures in PBEsol, corrected for its size, and set against HSE06's band edges", "program": "VASP 6.6.1, with our DFT code for the band edges and the permittivity, and pydefect 0.10.1 for the correction", "known_error": "This sort of defect wasn't checked systematically, but donors' levels deeper than 0.1 eV were 0.4 eV from measured ones on average, and anion vacancies' 0.6 eV; formation energies were 0.5 eV off for Schottky and Frenkel pairs, nearly all in halides, and a like calculation of neutral oxygen vacancies was 0.8 eV off."}, "notes": ["Charges from +3 to −3 were calculated, in a supercell of 72 atoms whose images lie 9.9 Å apart. There, at one mean-value k-point, away from Γ, VASP relaxed 70 defect structures with PBEsol, and then, with r²SCAN, the best at each charge that the defect held. A relaxation stops, often at its first step in the second functional, once it is predicted to gain under 4 meV more in the first or 8 meV in the second, and that gain is counted. One that runs out of steps may have up to 50 meV left. The size correction (after Kumagai and Oba) uses a static permittivity of 13.4 to 18.7 by axis.", "Each charge's spin was chosen at a k-point that splits degenerate levels, and in PBEsol unless another came close there, so a higher one may be the true one. Only the nearest neighbours are listed, so longer bonds may be left out.", "The remaining notes are on the crystal's structure and ground state.", "A real form can lie above another if it is made at high pressure or temperature. DFT can also misrank two forms, as r²SCAN puts rutile above anatase, and hcp Co above bcc.", "In our tests on thirteen oxides of pentavalent V, the gap in r²SCAN was from 13% narrower than the measured one to 30% wider, and more often wider."], "caution": "Some of these results are doubtful; see the notes after them.", "values": {"stable_charges": null, "transition_levels": null, "formation_energy_with_fermi_level_at_valence_band_top_eV": null, "formation_energy_with_fermi_level_in_mid_gap_eV": null}, "structure": {"cell": {"a": 6.724, "b": 7.29, "c": 8.4, "beta": 125.73}, "sites": [["La", "4e", 0.1756, 0.1564, 0.2781], ["V", "4e", 0.3138, 0.6649, 0.1988], ["O", "4e", 0.1116, 0.6562, 0.6141], ["O", "4e", 0.1814, 0.0016, 0.7541], ["O", "4e", 0.3424, 0.6054, 0.0181], ["O", "4e", 0.391, 0.2202, 0.1183]], "relaxed_in": "r²SCAN", "starting_structure": "a measured one from the Crystallography Open Database"}, "ground_state": {"method": "r²SCAN", "program": "our DFT code", "energy_above_hull_meV_per_atom": 10, "magnetic_order": "none"}, "notes_on_the_results": {"notes": ["The band edges are HSE06's, by our DFT code, 5.2 eV apart. Aligned by the mean electrostatic potential, HSE06's valence-band top lies 0.67 eV below r²SCAN's, and its conduction-band bottom 0.58 eV above r²SCAN's, whose gap is 3.90 eV with the supercell's settings. Unless it is said below, a deep level stays put while those edges move, so its depth changes by that edge's shift.", "The defect's levels aren't settled, since at a charge of +1 the whole cell rearranged. Started from the same rearrangement, the perfect supercell gains nothing that matters in PBEsol, so the rearrangement is the defect's own, and reaches too far for this cell.", "The study goes on without counting those runs of the defect, so none of the numbers below is settled. As the Fermi level rises through the gap, the defect's charge goes from +3 to +2, then +1, then −3. (+3/+2) lies 0.32 eV above the valence-band top and 4.83 eV below the conduction-band bottom. (+2/+1) lies 0.98 eV above the valence-band top and 4.17 eV below the conduction-band bottom. (+1/−3) lies 1.83 eV above the valence-band top and 3.32 eV below the conduction-band bottom. It takes more than one electron at once (negative U), and there the charge 0 lies 0.45 eV higher, −1 lies 0.02 eV higher and −2 lies 0.35 eV higher with its hole self-trapped (and its self-interaction taken out).", "At a charge of −3, its 9 nearest O (at first 2.50 to 2.91 Å away) move by 0.1 to 0.4 Å outwards. At a charge of +1, with two unpaired electrons and 94% of the atoms' spin on two O, one O atom nearby moves 2.5 Å, into the empty site, and then has 1 O at 1.22 Å, while 3 other O atoms move 1.3 to 1.9 Å towards the site. At a charge of +2, with one unpaired electron and 83% of the atoms' spin on two O, one O atom nearby moves 2.8 Å, into the empty site, and then has 1 O at 1.21 Å, while 3 other O atoms move 1.6 to 2.0 Å towards the site. At a charge of +3, one O atom nearby moves 2.3 Å towards the site, and then has 2 O at 1.41 to 1.44 Å, while 2 other O atoms move 1.3 to 2.3 Å, and 5 atoms have between them formed 3 O–O bonds of 1.41 to 1.45 Å.", "Formation energy, not settled: 2.89 eV with the Fermi level in mid-gap (1.99 eV at the valence-band top and −4.84 eV at the conduction-band bottom), under the conditions of growth that favour the defect most, with a chemical potential, counted from the element at 0 K, of −9.38 eV for La, in equilibrium with O₂ gas at 1000 K and 1 bar and solid V₂O₅ from the Materials Project. Under the conditions that favour it least, it costs 4.98 eV more. Where the energy is below zero, the defect would form until it had moved the Fermi level.", "At a charge of +1 the defect can capture an electron from the conduction-band bottom, which frees 2.87 eV. Its luminescence isn't settled, since its levels aren't, so these numbers are only for information. The atoms then rearrange, by 14.2 amu^½ Å in mass-weighted distance, and give 1.75 eV to phonons, so the emission peaks at 1.12 eV. Of that relaxation, 0.32 eV is the correction for the cell's size, mostly for the ions' polarisation beyond it. The motion and its forces are only those within the cell. An atom moves by 1.5 Å or more, so that distance is too long if a like site lies nearer. By the forces that set off that motion, the phonons' mean energy is 50 meV, and so the Huang–Rhys factor is 35. That makes the band 0.70 eV wide at half its height in the cold, and 0.80 eV at 300 K. The two states' parabolas cross 0.18 eV up, which is the classical barrier to capture without light. Any error in HSE06's gap passes into these energies. This capture is at the level (+1/0), 2.28 eV above the valence-band top and 2.87 eV below the conduction-band bottom. That isn't among the levels above, since the state at a charge of 0 misses being stable by 0.45 eV where it comes nearest. In that state, with one unpaired electron and 81% of the atoms' spin on two O, one O atom nearby moves 1.4 Å towards the site, and then has 1 V at 1.69 Å and 1 La at 2.36 Å, while one other O atom moves 1.4 Å, and two O have formed a bond of 1.35 Å.", "At a charge of +1 at least one starting structure didn't settle, or rearranged the whole cell, and is left out. At a charge of −1 or above, the vacancy's holes can bond the anions around it in many ways. So further starting structures brought those anions together, or moved one towards the empty site. The most promising new structures, if any, were also relaxed in r²SCAN, and count where it finds them clearly lower. A still lower one isn't ruled out.", "The remaining notes are on the crystal's structure and ground state.", "The crystal lies 10 meV per atom above another structure of this formula, one from the Materials Project in space group I4_1/amd."]}, "run_times": {"this_property": ["Our DFT code, r²SCAN single point (24 atoms, 36 k-points): 26 s on 4 vCPUs (Intel Xeon).", "Our DFT code, HSE06 single point with band energies (24 atoms, 20 k-points, bands at 3 k-points): 2.5 min on 16 vCPUs (AMD EPYC).", "Our DFT code, r²SCAN single point with band energies (24 atoms, 60 k-points, bands at 4 k-points): 11 s on 16 vCPUs (AMD EPYC).", "Our DFT code, r²SCAN DFPT Γ-point phonons, permittivity and Born charges with their ground state (24 atoms, 36 k-points, further k-points of its own for the field's response): 1.7 min on 16 vCPUs (AMD EPYC).", "pydefect, finite-size charge corrections, 88 runs: 2 to 6 s each on 4 vCPUs (AMD EPYC), summing to 4.1 min.", "Its runs, timed or not, include those on the perfect crystal, and any on an element, but not those behind its hull of competing phases."]}}